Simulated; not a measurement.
{"formula": "Ba2Ca2Au3", "space_group": "C2/m", "property": "electric field gradients and quadrupole couplings", "method": {"name": "r²SCAN", "program": "dft", "known_error": "These runs use's own PAW data, which differ from the ground state's."}, "notes": ["The gradients are for atoms at rest. Vzz is the tensor's principal value of largest size. A coupling is the size of eQVzz/h, for the isotope's tabulated quadrupole moment Q (Stone, IAEA, INDC(NDS)-0833, 2021). A site's number counts its element's sites in the structure's order.", "Spin–orbit coupling is left out, which can move the gradients at and beside Au. In our tests it moved some heavy elements' by next to nothing, and Bi's in Bi₂Se₃ by over half."], "caution": "Some of these results are doubtful; see the notes after them.", "values": {"sites": {"Ba1": {"Vzz_1e21_V_per_m2": 3.26, "asymmetry": 0.18, "isotope": "137Ba", "quadrupole_coupling_size_MHz": 18.6, "highest_NQR_line_MHz": 9.36}, "Ba2": {"Vzz_1e21_V_per_m2": 2.96, "asymmetry": 0.31, "isotope": "137Ba", "quadrupole_coupling_size_MHz": 16.9, "highest_NQR_line_MHz": 8.58}, "Ca1": {"Vzz_1e21_V_per_m2": -0.92, "asymmetry": 0.83, "isotope": "43Ca", "quadrupole_coupling_size_MHz": 0.912, "highest_NQR_line_MHz": 0.181}, "Ca2": {"Vzz_1e21_V_per_m2": 1.25, "asymmetry": 0.27, "isotope": "43Ca", "quadrupole_coupling_size_MHz": 1.23, "highest_NQR_line_MHz": 0.262}, "Au1": {"Vzz_1e21_V_per_m2": 10.9, "asymmetry": 0.1, "Vzz_axis": "along b", "isotope": "197Au", "quadrupole_coupling_size_MHz": 144, "highest_NQR_line_MHz": 72.2}, "Au2": {"Vzz_1e21_V_per_m2": 1.84, "asymmetry": 0.75, "Vzz_axis": "at 53° to its shortest bond (to Ca)", "isotope": "197Au", "quadrupole_coupling_size_MHz": 24.3, "highest_NQR_line_MHz": 13.2}, "Au3": {"Vzz_1e21_V_per_m2": -11.7, "asymmetry": 0.23, "Vzz_axis": "towards a neighbouring Au", "isotope": "197Au", "quadrupole_coupling_size_MHz": 155, "highest_NQR_line_MHz": 78.3}}}, "structure": {"cell": {"a": 17.655, "b": 4.722, "c": 14.101, "beta": 126.3}, "sites": [["Ba", "4i", 0.1143, 0, 0.4683], ["Ba", "4i", 0.2275, 0, 0.8229], ["Ca", "4i", 0.0859, 0, 0.1553], ["Ca", "4i", 0.4415, 0, 0.1723], ["Au", "4i", 0.1307, 0, 0.9807], ["Au", "4i", 0.3491, 0, 0.6865], ["Au", "4i", 0.4315, 0, 0.3769]], "relaxed_in": "r²SCAN", "starting_structure": "a calculated one from the Alexandria database"}, "ground_state": {"method": "r²SCAN", "program": "dft", "energy_above_hull_meV_per_atom": 79, "magnetic_order": "none"}, "notes_on_the_results": {"notes": ["At Au2, a coarser mesh of k-points changes the gradient by 9%.", "By Löwdin's projections in the DFT code, Au1's d orbitals hold 9.69 electrons, and dxy + dx²−y² − (dxz + dyz)/2 − dz² is 0.00, with z along the axis of Vzz; Au2's d orbitals hold 9.72 electrons, and dxy + dx²−y² − (dxz + dyz)/2 − dz² is 0.00, with z along the axis of Vzz; Au3's d orbitals hold 9.74 electrons, and dxy + dx²−y² − (dxz + dyz)/2 − dz² is +0.01, with z along the axis of Vzz. These counts move charge from anions to cations, so they compare only between sites with like neighbours, and to about 0.03 electron. A positive imbalance makes Vzz more positive, but uneven p orbitals, which aren't counted, often outweigh it.", "The gradient at Au1, Au2 and Au3 is less sure than the known error says. Those of linear gold(I) were 11 to 38% too small, and those of square-planar gold(III) up to 1.9 mm/s off, most of all where the measured one is near zero.", "At Ba1, Ba2, Ca1 and Ca2, a coarser mesh of k-points may change the gradient by up to a quarter, or by 0.04 × 10²¹ V/m² where it is small.", "Where the asymmetry is near 1, Vzz's sign and axis say little."]}, "run_times": {"this_property": ["r²SCAN single point with electric field gradients (14 atoms, 450 k-points): 1.9 min on 16 vCPUs (Intel Xeon).", "r²SCAN single point with electric field gradients on a coarser k-mesh as a check (14 atoms, 225 k-points): 47 s on 4 vCPUs (Intel Xeon).", "r²SCAN single point (14 atoms, 225 k-points): 42 s on 16 vCPUs (Intel Xeon).", "Together these used 45 vCPU-minutes."]}}